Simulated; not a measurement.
{"formula": "TiPt5", "space_group": "Cmmm", "property": "relaxed structure and formation energy", "method": {"name": "r²SCAN", "program": "our DFT code", "known_error": "On alloys and other crystals with few anions or none in our tests, it missed measured formation enthalpies by 0.05 eV per atom and volumes by 1.5% on average. Its competing phases and elements may have used one too. Put on one zero, their energies agreed within 0.13 meV per atom in nine of ten, but about one magnetic run in fifty ended in another state."}, "notes": ["A learned potential took the relaxation's first steps, and DFT finished it. No distortion of lower symmetry was looked for, except any that an order of spins or orbitals brings, so the crystal may be unstable against one.", "The values with spin–orbit coupling rest on a further run, with no atom moved. All the others leave it out. In our tests on six compounds, our DFT code and VASP differed by 0.01 eV per atom on average in the coupling's effect on the formation energy.", "The hull is built from a list of measured and predicted phases of these elements, in the same method. Most of those were relaxed by a learned potential and then loosely by DFT, which in a few left the potential's cell as it was.", "In our tests the cohesive energies of 22 transition metals missed by 0.4 eV per atom on average, and a compound carries its elements' errors in proportion.", "The states at the Fermi level are averaged over about 0.1 eV.", "A label such as Pt1 counts that element's sites, in the structure's order.", "The formation energy is relative to ω-Ti (lower in r²SCAN than its usual form) and fcc Pt.", "Our list of phases has no other structure of this formula, so none was compared."], "values": {"formation_energy_eV_per_atom": -0.663, "energy_above_hull_meV_per_atom": 0, "cohesive_energy_eV_per_atom": 6.18, "band_gap_eV": 0.0, "states_at_fermi_level_per_eV_per_atom": 0.79, "unenhanced_sommerfeld_coefficient_mJ_per_K2_per_mol_of_atoms": 1.85, "density_g_per_cm3": 18.7, "volume_Å3_per_atom": 15.15, "magnetic_order": "none", "formation_energy_with_spin_orbit_eV_per_atom": -0.643, "band_gap_with_spin_orbit_eV": 0.0, "states_at_fermi_level_with_spin_orbit_per_eV_per_atom": 0.74, "dimensions_of_bonding": 3, "is_polar": false, "nearest_neighbours_Å": {"Ti–Pt": 2.7, "Pt–Pt": 2.73}, "neighbours": {"Ti": "12 Pt (4 at 2.70, 4 at 2.77 and 4 at 2.78 Å) [cuboctahedron]", "Pt1": "8 Pt (4 at 2.73 and 4 at 2.75 Å) and 4 Ti at 2.77 Å [cuboctahedron]", "Pt2": "2 Ti at 2.70 Å and 10 Pt at 2.73 to 2.91 Å [cuboctahedron]", "Pt3": "10 Pt at 2.75 to 2.88 Å and 2 Ti at 2.78 Å [cuboctahedron]"}, "shortest_distances_of_other_pairs_Å": {"Ti–Ti": 3.88}, "lowest_mixture_of_other_formulas": [{"formula": "TiPt8", "space_group": "I4/mmm", "share_of_atoms": 0.6, "formation_energy_eV_per_atom": -0.487, "structure_is_from": "the Materials Project"}, {"formula": "TiPt3", "space_group": "P6_3/mmc", "share_of_atoms": 0.4, "formation_energy_eV_per_atom": -0.919, "structure_is_from": "the Materials Project"}], "energy_above_that_mixture_meV_per_atom": -3}, "structure": {"cell": {"a": 3.878, "b": 11.821, "c": 3.964}, "sites": [["Ti", "2a", 0, 0, 0], ["Pt", "2c", 0.5, 0, 0.5], ["Pt", "4i", 0, 0.3415, 0], ["Pt", "4j", 0, 0.165, 0.5]], "relaxed_in": "r²SCAN", "before_relaxation": {"source": "a calculated one from the Alexandria database", "space_group": "Cmmm", "cell": {"a": 3.918, "b": 11.895, "c": 3.989}, "sites": [["Ti", "2a", 0, 0, 0], ["Pt", "2c", 0.5, 0, 0.5], ["Pt", "4i", 0, 0.3414, 0], ["Pt", "4j", 0, 0.1648, 0.5]]}}, "notes_on_the_results": {"notes": ["The relaxed crystal is itself among the listed phases, one from Alexandria.", "No lower state came from starting with parallel or opposed spins."]}, "run_times": {"relaxation_and_ground_state": ["The learned potential PET-MAD, first guess at the structure, which DFT may not use (6 atoms): 13 s on 4 vCPUs (AMD EPYC).", "Our DFT code, r²SCAN single point, 11 runs (6 atoms): from 6 s (120 k-points, spin-polarised) to 22 s (324 k-points, spin-polarised, light settings) on 4 vCPUs (AMD EPYC), summing to 2.6 min.", "Our DFT code, r²SCAN relaxation (6 atoms, 400 k-points, 5 steps): 11 s on 4 vCPUs (AMD EPYC).", "Our DFT code, r²SCAN relaxation (6 atoms, 972 k-points, 4 steps): 9 s on 16 vCPUs (AMD EPYC).", "Our DFT code, r²SCAN single point with band energies (6 atoms, 480 k-points, bands at 375 k-points): 7 s on 16 vCPUs (AMD EPYC).", "Our DFT code, r²SCAN single point with density of states (6 atoms, 288 k-points, 2,304-point k-mesh for the density of states): 10 s on 4 vCPUs (AMD EPYC).", "Our DFT code, r²SCAN+SOC single point with density of states (6 atoms, 288 k-points, 2,304-point k-mesh for the density of states): 20 s on 16 vCPUs (AMD EPYC).", "Together these used 22 vCPU-minutes."]}}